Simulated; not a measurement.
{"formula": "Sr2CaTe3", "space_group": "P-3m1", "property": "phonon spectrum", "method": {"name": "harmonic phonons by finite displacements in r²SCAN+rVV10", "program": "The DFT code for the forces and phonopy 4.13 for the interpolation, with our own scripts for the force constants and sums", "known_error": "In our tests of r²SCAN on insulators without moments, the highest optical frequency at Γ, without any longitudinal shift, was typically 1.3% from the measured one (91 crystals) and the entropy at 298 K 1.2% (62), with nine in ten within about 6 and 4%, but one soft polar mode was 30% too low."}, "notes": ["The force constants are from frozen waves at 4 distinct wavevectors, on a superlattice that is at least 9 Å across.", "The LO–TO splitting is from Born charges and ε∞ found by perturbation theory with r²SCAN.", "The optical frequencies at Γ are without the shift of the longitudinal modes.", "On a superlattice under 10 Å across the displacements may be off by 5% or more, since it has few of the long waves on which they rest.", "The sums over the modes are given whether or not the crystal survives to each temperature, and leave out anharmonicity and thermal expansion.", "An instability between the calculated wavevectors could be missed, as could a weak one to a uniform strain.", "The Debye temperature is that of a Debye spectrum with the same mean frequency, and can lie far from the usual one, which rests on the sound waves.", "The dispersion's lines are in the reciprocal axes of the conventional cell, and run from Γ up to the wave that doubles the primitive cell. A point with * is interpolated, which is least sure for the lowest branches, and can make a real mode imaginary. At ζ = 0 the longitudinal modes have their shift for that direction. On a superlattice under 10 Å across, a low mode with * can be off by half or more, as one was in our test of HfVGe.", "The values leave out spin–orbit coupling.", "The remaining notes are on the crystal's structure and ground state.", "The gap in r²SCAN+rVV10 is typically 20 to 30% too narrow, by our tests.", "With spin–orbit coupling a gap in r²SCAN+rVV10 is usually too narrow, so it needn't be nearer the real one than the gap without."], "values": {"has_imaginary_modes": false, "highest_frequency_cm-1": 213, "optical_frequencies_at_gamma_cm-1": [68, 68, 72, 72, 92, 95, 112, 112, 119, 119, 130, 150, 150, 161, 203], "highest_longitudinal_frequency_at_gamma_cm-1": 213, "frequencies_at_zone_boundary_cm-1": {"A": [36, 36, 39, 39, 50, 53, 89, 89, 105, 105, 112, 122, 122, 150, 150, 159, 170, 213], "M": [52, 52, 73, 76, 80, 87, 89, 93, 98, 112, 120, 121, 126, 134, 144, 150, 152, 187], "L": [56, 64, 65, 72, 80, 87, 89, 89, 107, 110, 111, 124, 130, 135, 141, 150, 152, 190]}, "dispersion_cm-1": {"(ζ, 0, 0)": {"ζ = 0": [0, 0, 0, 68, 68, 72, 72, 92, 95, 112, 112, 119, 127, 130, 150, 161, 193, 203], "ζ = 1/8*": [26, 26, 40, 60, 61, 73, 80, 97, 99, 107, 112, 122, 128, 134, 150, 154, 191, 195], "ζ = 1/4*": [47, 51, 57, 60, 66, 75, 87, 99, 102, 104, 120, 124, 125, 138, 144, 151, 175, 191], "ζ = 3/8*": [53, 56, 65, 72, 73, 85, 87, 98, 104, 107, 116, 123, 129, 132, 145, 150, 158, 188], "ζ = 1/2": [52, 52, 73, 76, 80, 87, 89, 93, 98, 112, 120, 121, 126, 134, 144, 150, 152, 187]}, "(ζ, ζ, 0)": {"ζ = 0": [0, 0, 0, 68, 68, 72, 72, 92, 95, 112, 112, 119, 127, 130, 150, 161, 193, 203], "ζ = 1/6*": [47, 58, 58, 66, 77, 81, 82, 94, 95, 112, 117, 123, 132, 134, 142, 152, 173, 185], "ζ = 1/4*": [60, 64, 67, 79, 80, 84, 87, 88, 103, 105, 119, 126, 130, 135, 137, 152, 164, 176], "ζ = 1/3*": [67, 67, 71, 76, 76, 80, 96, 98, 98, 114, 114, 122, 129, 134, 134, 156, 166, 166], "ζ = 1/2": [52, 52, 73, 76, 80, 87, 89, 93, 98, 112, 120, 121, 126, 134, 144, 150, 152, 187]}, "(0, 0, ζ)": {"ζ = 0": [0, 0, 0, 68, 68, 72, 72, 92, 95, 112, 112, 119, 119, 150, 150, 161, 169, 213], "ζ = 1/8*": [10, 10, 13, 62, 62, 77, 77, 85, 101, 111, 111, 120, 120, 150, 150, 161, 169, 213], "ζ = 1/4*": [19, 19, 26, 55, 55, 75, 83, 83, 107, 108, 108, 121, 121, 150, 150, 160, 169, 213], "ζ = 3/8*": [28, 28, 39, 46, 46, 64, 87, 87, 106, 106, 110, 121, 121, 150, 150, 159, 169, 213], "ζ = 1/2": [36, 36, 39, 39, 50, 53, 89, 89, 105, 105, 112, 122, 122, 150, 150, 159, 170, 213]}}, "density_of_states": {"bin_width_cm-1": 20, "percent_of_modes": [0, 2, 9, 18, 17, 14, 19, 11, 4, 5, 0]}, "mean_frequency_cm-1": 107, "mean_frequency_by_element_cm-1": {"Sr": 109, "Ca": 153, "Te": 91}, "debye_temperature_of_the_mean_frequency_K": 206, "widest_gap_cm-1": 0, "zero_point_energy_meV_per_atom": 20.0, "vibrational_free_energy_meV_per_atom": {"50 K": 19, "100 K": 12, "200 K": -16, "298 K": -55, "600 K": -222, "1000 K": -502}, "vibrational_entropy_J_per_K_mol_atoms": {"50 K": 6.9, "100 K": 18.5, "200 K": 33.9, "298 K": 43.5, "600 K": 60.7, "1000 K": 73.4}, "isochoric_heat_capacity_J_per_K_mol_atoms": {"50 K": 12.5, "100 K": 20.3, "200 K": 23.6, "298 K": 24.3, "600 K": 24.8, "1000 K": 24.9}, "isochoric_specific_heat_at_298_K_J_per_g_K": 0.244, "mean_on_site_force_constant_N_per_m": {"Sr": 67, "Ca": 58, "Te": 69}, "rms_displacement_along_one_axis_at_298_K_Å": {"Sr": 0.106, "Ca": 0.111, "Te": 0.103}, "rms_displacement_along_one_axis_at_0_K_Å": {"Sr": 0.045, "Ca": 0.055, "Te": 0.041}, "rms_displacement_by_axis_at_298_K_Å": {"Sr": {"c": 0.108, "perpendicular to c": 0.105}, "Ca": {"c": 0.11, "perpendicular to c": 0.111}, "Te": {"c": 0.103, "perpendicular to c": 0.103}}}, "structure": {"cell": {"a": 4.637, "c": 11.369}, "sites": [["Sr", "2d", "1/3", "2/3", 0.3283], ["Ca", "1a", 0, 0, 0], ["Te", "1b", 0, 0, 0.5], ["Te", "2d", "1/3", "2/3", 0.8442]], "relaxed_in": "r²SCAN+rVV10", "starting_structure": "a calculated one from the Open Quantum Materials Database"}, "ground_state": {"method": "r²SCAN+rVV10", "program": "dft", "energy_above_hull_meV_per_atom": 6, "magnetic_order": "none"}, "notes_on_the_results": {"notes": ["The zone's boundary is listed only where a wave doubles the cell. The softest mode there has 59% of its kinetic energy on Te and 41% on Sr, and moves the atoms mostly perpendicular to c. Te moves furthest.", "The spectrum has no gap wider than 6 cm⁻¹."]}, "run_times": {"this_property": ["r²SCAN+rVV10 single point (6 atoms, 192 k-points): 11 s on 4 vCPUs (AMD EPYC).", "r²SCAN+rVV10 single point, 25 runs: from 8 s (6 atoms, 192 k-points) to 24 s (12 atoms, 96 k-points) on 16 vCPUs (AMD EPYC), summing to 6.7 min.", "r²SCAN DFPT permittivity and Born charges with their ground state (6 atoms, 72 k-points, further k-points of its own for the field's response): 29 s on 4 vCPUs (AMD EPYC).", "phonopy, phonon spectrum and thermal properties from given force constants (6 atoms): 2 s on 4 vCPUs (AMD EPYC).", "phonopy, phonon density of states from given force constants (6 atoms): 3 s on 4 vCPUs (AMD EPYC).", "phonopy, phonon dispersion from given force constants (6 atoms): 2 s on 4 vCPUs (AMD EPYC).", "Together these used 1.8 vCPU-hours."]}}